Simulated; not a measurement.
{"formula": "Ga2O3", "space_group": "C2/m", "property": "point defect", "of": {"defect": "W on Ga's site", "site": ["Ga", "4i", 0.3413, 0, 0.1855]}, "method": {"name": "HSE06 supercell at one k-point, with the atoms relaxed from where r²SCAN left them after a search in PBEsol, and corrected for its size, with r²SCAN's changes of energy in a larger supercell of 160 atoms", "program": "VASP 6.6.1, with our DFT code for the band gap and the permittivities, and pydefect 0.10.1 for the correction", "known_error": "Twelve levels of V to Ni in five semiconductors, none an oxide or halide, lay 0.2 eV too near the valence band on average and up to 0.75; those tests had no larger supercell, no relaxation in the hybrid and no 4d or 5d guest. This method failed a later check on impurities of many sorts, though it would have passed without the cases in Ge. It missed 11 of 52 measured levels, and we allowed at most a fifth. With each missed one put at a band edge, it was off by 17% of the gap on average, and a guess of mid-gap by 24%. That leaves out 54 more, which it hadn't settled or hadn't been run for. Of the 33 in hosts other than Ge it missed 2, and was off by 9%, against that guess's 24%."}, "notes": ["Where W has a partly filled d or f shell, its levels are less sure, since its starting structures and spins come from semilocal functionals, and a hybrid too can misplace such a shell.", "Each charge's spin was chosen at a k-point that splits degenerate levels, and in PBEsol unless another came close there, so a higher one may be the true one. Only the nearest neighbours are listed, so longer bonds may be left out. An element's sites are numbered in the order in which the structure lists them.", "Spin–orbit coupling is left out, though it is strong in the 5d shell of W, so any level or spin that involves that shell is less sure.", "The remaining notes are on the crystal's structure and ground state.", "The gap in r²SCAN is typically 20 to 30% too narrow, by our tests."], "caution": "Some of these results are doubtful; see the notes after them.", "values": {"host_band_gap_eV": 4.21, "stable_charges": [3, 2, 1, 0], "transition_levels": [{"charges": "+3/+2", "above_valence_band_eV": 1.71, "below_conduction_band_eV": 2.5}, {"charges": "+2/+1", "above_valence_band_eV": 2.84, "below_conduction_band_eV": 1.37}, {"charges": "+1/0", "above_valence_band_eV": 3.91, "below_conduction_band_eV": 0.3}], "capture_of_a_carrier": {"charge_before": 3, "captures": "electron", "zero_phonon_line_eV": 2.5, "relaxation_energy_eV": 1.07, "mean_phonon_energy_meV": 82, "huang_rhys_factor": 13.0, "classical_barrier_to_nonradiative_capture_eV": 0.48, "emission_peak_if_radiative_eV": 1.43, "emission_width_at_300_K_eV": 0.73}}, "structure": {"cell": {"a": 12.255, "b": 3.039, "c": 5.808, "beta": 103.81}, "sites": [["Ga", "4i", 0.0905, 0, 0.2948], ["Ga", "4i", 0.3413, 0, 0.1855], ["O", "4i", 0.1642, 0, 0.6092], ["O", "4i", 0.1733, 0, 0.0635], ["O", "4i", 0.4963, 0, 0.7562]], "relaxed_in": "r²SCAN", "starting_structure": "a measured one from the Crystallography Open Database"}, "ground_state": {"method": "r²SCAN", "program": "our DFT code", "energy_above_hull_meV_per_atom": 0, "magnetic_order": "none"}, "notes_on_the_results": {"notes": ["Charges from +3 to −1 were calculated, in a supercell of 80 atoms whose images lie 9.5 Å apart. There, at one mean-value k-point, away from Γ, VASP relaxed 46 defect structures with PBEsol, and then, with r²SCAN, the best at each charge that the defect held. A relaxation stops, often at its first step in the second functional, once it is predicted to gain under 4 meV more in the first or 8 meV in the second, and that gain is counted. One that runs out of steps may have up to 50 meV left. The size correction (after Kumagai and Oba) uses a static permittivity of 10.0 to 12.4 by axis. Each of two sites of Ga had its own search through the charges. The numbers here are for the site Ga2, on which the defect costs least in r²SCAN, to within 0.05 eV, at a charge of 0.", "VASP then relaxed the perfect cell and four of the defect's structures in HSE06, on the same lattice. The perfect cell's atoms moved by up to 0.01 Å, which gained 0.03 eV, and the defect's structures were given the same moves beforehand. The valence-band top is the perfect cell's highest level, moved by r²SCAN's step from its k-point to the true top. The gap of 4.21 eV is HSE06's by our DFT code on r²SCAN's structure, plus the 0.03 eV by which relaxing widened it at the cell's k-point.", "With r²SCAN, VASP also relaxed the states that are stable or nearly so in a larger supercell, of 160 atoms whose images lie 12.2 Å apart, and corrected them likewise. That changed their energies by +0.01 eV at +3, −0.02 eV at +2, −0.02 eV at +1 and −0.04 eV at 0. HSE06 wasn't run in that cell, and its energies at those charges are given the same changes.", "As the Fermi level rises through the gap, the defect's charge goes from +3 to +2, then +1, then 0. (+3/+2) lies 1.71 eV above the valence-band top and 2.50 eV below the conduction-band bottom. (+2/+1) lies 2.84 eV above the valence-band top and 1.37 eV below the conduction-band bottom. (+1/0) lies 3.91 eV above the valence-band top and 0.30 eV below the conduction-band bottom. No negative state was found to be stable in the gap.", "Counting from the valence-band top, the study from r²SCAN's energies, in HSE06's gap of 4.18 eV on r²SCAN's structure, has (+3/+2) at 1.85 eV; (+2/+1) at 2.99 eV; (+1/0) at 3.99 eV.", "At a charge of +3, it has 6 O at 1.84 to 2.02 Å, where Ga had 6 O at 1.94 to 2.08 Å. At a charge of +2, with one unpaired electron and 87% of the atoms' spin on one W, it has 6 O at 1.91 to 2.07 Å, where Ga had 6 O at 1.94 to 2.08 Å. At a charge of +1, with two unpaired electrons and 91% of the atoms' spin on one W, it has 6 O at 1.97 to 2.10 Å, where Ga had 6 O at 1.94 to 2.08 Å. At a charge of 0, with three unpaired electrons and 93% of the atoms' spin on one W, it has 6 O at 2.07 to 2.13 Å, where Ga had 6 O at 1.94 to 2.08 Å.", "The defect's own relaxation in HSE06 gained 0.06 eV at +3, 0.04 eV at +2, 0.05 eV at +1 and 0.01 eV at 0.", "At a charge of +3 the defect can capture an electron from the conduction-band bottom, which frees 2.50 eV. The atoms then move, by 1.8 amu^½ Å in mass-weighted distance, and give 1.07 eV to phonons, so the emission peaks at 1.43 eV. Of that relaxation, 0.35 eV is the correction for the cell's size, mostly for the ions' polarisation beyond it. The motion and its forces are only those within the cell. By the forces that set off that motion, the phonons' mean energy is 82 meV, and so the Huang–Rhys factor is 13. That makes the band 0.70 eV wide at half its height in the cold, and 0.73 eV at 300 K. The two states' parabolas cross 0.48 eV up, which is the classical barrier to capture without light. Any error in HSE06's gap passes into these energies. Stiff modes rule the phonons' mean energy, so the Huang–Rhys factor is a lower bound. This isn't the light of a transition within W's own d or f shells, which wasn't calculated. In our one test, HSE06 put the emission of C in GaN 0.6 eV too low.", "The levels on the other site are only for information, and are from r²SCAN's energies in the first supercell, counted from HSE06's valence-band top. On Ga1 it costs 0.40 eV more in mid-gap, and has (+3/+2) at 2.39 eV; (+2/+1) at 3.45 eV; (+1/0) shallow, about 0.03 eV from the conduction-band bottom by a hydrogen-like model.", "HSE06 often makes so wide a gap too narrow, by a few tenths of an eV or, in the widest, by over 2 eV, so levels may lie further from one edge or both than is given, and one just inside the true gap may be missed.", "The functionals r²SCAN, HSE06 and DD-RSH-CAM agree that this defect can turn positive (a donor level), and that it is stable at a charge of +3, +2, +1 and 0. A level counts here however deep it is, and needn't dope the crystal. Of the levels that can be compared, (+1/0) differs most: r²SCAN, HSE06 and DD-RSH-CAM put it 95%, 93% and 82% of the way up their gaps, and differ by 13% of the gap. These results aren't independent: each hybrid starts from r²SCAN's structures and spins and tries no other charge, and r²SCAN takes HSE06's band edges.", "Across a series of dopants on Ga's site in this crystal, r²SCAN and HSE06 agree on the trend of the levels that both give as values. Among 8 dopants, 25 pairs of those levels have the same charges and lie at least 5% of the gap apart in some functional, and both put 25 of these pairs in the same order. That leaves out any level that one of them doesn't settle, on which they may agree less. On whether a dopant can turn positive, negative, both or neither anywhere in the gap, they agree for 9 of the 10 whose stable charges both give. DD-RSH-CAM has too few of those levels to be compared."]}, "run_times": {"this_property": ["Our DFT code, r²SCAN single point (10 atoms, 96 k-points): 14 s on 4 vCPUs (Intel Xeon).", "Our DFT code, HSE06 single point with band energies (10 atoms, 72 k-points, bands at 5 k-points): 32 s on 16 vCPUs (Intel Xeon).", "Our DFT code, r²SCAN single point with band energies (10 atoms, 200 k-points, bands at 4 k-points): 5 s on 4 vCPUs (Intel Xeon).", "Our DFT code, r²SCAN DFPT Γ-point phonons, permittivity and Born charges with their ground state (10 atoms, 96 k-points, further k-points of its own for the field's response): 20 s on 16 vCPUs (Intel Xeon).", "pydefect, finite-size charge corrections, 57 runs: 1 to 3 s each on 4 vCPUs (AMD EPYC), summing to 2.0 min.", "Its runs, timed or not, include those on the perfect crystal, and the semilocal search for the defect's structures."]}}